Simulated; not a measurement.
{"formula": "Li3CrPu3S8", "space_group": "R-3m", "property": "Bader charges", "method": {"name": "r²SCAN, with Bader's analysis of the density", "program": "our DFT code", "known_error": "In our tests on over 100 crystals, our DFT code's and VASP's mean charges of an element differed by 0.01 e in the median, and by about 0.3 e at most, in perchlorates, where our DFT code's match a calculation with all the electrons."}, "notes": ["Sites are numbered by element in the order of the structure's list, and are given only where an element's atoms differ by 0.05 e or more.", "A range is over the atoms of one site, which the magnetic order or its distortion makes unlike.", "A Bader charge is not an oxidation state: in a salt it's usually smaller, and in an alloy it also counts how the atoms share the space.", "Our own script averages the atoms' charges, and gives any maximum of the density on a bond between two like atoms of a non-metal or metalloid to those atoms.", "Electrons between the atoms, as in an electride, count as an atom's unless the density has a maximum there.", "The values leave out spin–orbit coupling.", "The remaining notes are on the crystal's structure and ground state.", "A partly filled 5f shell has several states in r²SCAN, and a calculation can end in one that is up to 0.1 eV per atom above the lowest, with another gap and another ranking of the magnetic orders.", "Without a U, r²SCAN can turn an insulating sulfide or selenide with moments into a metal, as r²SCAN did GaV₄S₈ in our tests, though most such metals had no gap in HSE06 either.", "r²SCAN can give a metal moments that are too large, or that the real one lacks, and can choose the wrong order."], "caution": "The crystal's structure or ground state is in some doubt; see the notes after the results.", "values": {"mean_charges_e": {"Li": 0.91, "Cr": 1.42, "Pu": 1.87, "S": -1.22}, "charges_of_unlike_sites_e": {"Pu": {"from": 1.83, "to": 1.89}, "S1": -1.3, "S2": -1.19}, "mean_basin_volumes_Å3": {"Li": 3.9, "Cr": 10.1, "Pu": 19.7, "S": 29.8}}, "structure": {"cell": {"a": 7.801, "c": 18.274}, "sites": [["Li", "9d", 0.5, 0, 0.5], ["Cr", "3a", 0, 0, 0], ["Pu", "9e", 0.5, 0, 0], ["S", "6c", 0, 0, 0.2477], ["S", "18h", 0.1505, 0.8495, 0.0774]], "relaxed_in": "r²SCAN", "starting_structure": "a calculated one from the Alexandria database"}, "ground_state": {"method": "r²SCAN", "program": "our DFT code", "energy_above_hull_meV_per_atom": 52, "magnetic_order": "antiferromagnetic", "kind_of_order_is_decided_in_this_method": false}, "notes_on_the_results": {"notes": ["The remaining notes are on the crystal's structure and ground state.", "The ground state's moments on plutonium are the spins alone, without the orbital moments that spin–orbit coupling brings. The real moments on plutonium, and their order, may be quite different, or they may vanish.", "The magnetic order is undecided, since the lowest states are too close to rank with confidence.", "An earlier run with moments ended about 18 meV per atom below the ground state that is given, in a state of the electrons that the final runs didn't find again. So the crystal's energy is probably too high by about that, and the differences between its magnetic orders are in doubt.", "In its magnetic order, a distortion strains the crystal by up to 0.7% and shifts atoms by up to 0.03 Å, which is averaged out in the structure that is given.", "The ground state's Fermi level lies about 0.1 eV below a gap of about 0.3 eV, with 2 holes between them for every 30 atoms. r²SCAN puts the filled 5f levels of plutonium too high and the empty ones too low, which can close a gap."]}, "run_times": {"this_property": ["Our DFT code, r²SCAN single point with Bader charges (30 atoms, 200 k-points, spin-polarised): 9.0 min on 16 vCPUs (Intel Xeon)."]}}